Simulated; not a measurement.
{"formula": "Na5NpO6", "space_group": "C2/m", "property": "refractive index and optical absorption", "method": {"name": "r²SCAN with spin–orbit coupling, by independent particles, with the shift that would give HSE06's gap without the coupling, and without excitons, local fields or phonons", "program": "dft", "known_error": "In our tests it missed 15 measured gaps of compounds of Tl, Pb or Bi by 0.4 eV on average, mostly too low, and eight refractive indices were 4% too high."}, "notes": ["Each transition is smeared by 0.1 eV, which limits how well an onset is placed.", "The remaining notes are on the crystal's structure and ground state.", "Where empty 5f levels set the gap, that in r²SCAN can be far narrower than a hybrid functional's, and we haven't tested it against measurement.", "With spin–orbit coupling a gap in r²SCAN is usually too narrow, so it needn't be nearer the real one than the gap without."], "caution": "Some of these results are doubtful; see the notes after them.", "values": {"refractive_index_at_long_wavelengths": 1.85, "electronic_permittivity": 3.44, "refractive_index_at_589_nm": 1.91, "birefringence_at_long_wavelengths": 0.007, "birefringence_at_589_nm": 0.004, "abbe_number": 16, "onset_of_direct_absorption_at_1_per_μm_eV": 3.0, "onset_above_band_gap_eV": 0.01, "onset_of_direct_absorption_at_10_per_μm_eV": 3.67, "direct_absorption_at_589_nm_per_μm": 0, "efficiency_of_an_ideal_solar_cell_0.5_μm_thick_by_direct_absorption_percent": 3.6}, "structure": {"cell": {"a": 5.783, "b": 9.939, "c": 5.712, "beta": 110.32}, "sites": [["Na", "2a", 0, 0, 0], ["Na", "4g", 0, 0.3238, 0], ["Na", "4h", 0, 0.1667, 0.5], ["Np", "2d", 0, 0.5, 0.5], ["O", "4i", 0.2887, 0, 0.712], ["O", "8j", 0.2187, 0.3552, 0.7238]], "relaxed_in": "r²SCAN", "starting_structure": "a measured one from the Crystallography Open Database"}, "ground_state": {"method": "r²SCAN", "program": "dft", "energy_above_hull_meV_per_atom": 0, "magnetic_order": "none"}, "notes_on_the_results": {"notes": ["Every transition is moved up by 1.78 eV, which without the coupling would make the least direct gap 3.26 eV, as in HSE06. The coupling narrows r²SCAN's least direct gap by 0.26 eV, to 1.22 eV, which the shift makes 3.00 eV. It narrows r²SCAN's band gap by 0.25 eV, and the same change turns the 3.25 eV in HSE06 into 2.99 eV.", "All polarisations reach 1 per μm together, at 3.00 eV.", "Up to 10 eV, the mean ε₂, smoothed, has 5 peaks, of which the lowest in energy and the most prominent are 0.79 at 3.7 eV, 6.3 at 5.0 eV, 6.6 at 7.7 eV and 4.2 at 8.8 eV.", "Sunlight (AM1.5G) offers 1.9 mA/cm² above the band gap of 2.99 eV, of which a film 500 nm thick on a mirror, with no reflection at its front, absorbs 1.5. With only the radiative loss of a perfect absorber with that gap, a film's efficiency would be 3.6%. That is as uncertain as the absorption near the edge.", "Without the coupling, by the same functional and shift, absorption would reach 1 per μm at 3.30 eV, which is 0.05 eV above its band gap of 3.25 eV; the spread between polarisations would be 0.14 eV; the index at 589 nm would be 1.92; the Abbe number would be 19.9; a film's efficiency would be 1.7%.", "With an empty 5f shell, the real absorption can begin far under HSE06's gap. UO₃'s begins about 1 eV under it (Wei et al., Chem. Sci. 16, 6744, 2025), and uranyl salts absorb from 2.5 eV (Skrodzki et al., Sci. Rep. 8, 11629, 2018), though our HSE06 gives UO₂F₂ a gap of 5.0 eV. The shift exceeds the unshifted direct gap with the coupling, so the strength of the absorption near the edge is uncertain. r²SCAN misplaces the f levels of Np, so the transitions from or to them are unreliable."]}, "run_times": {"this_property": ["r²SCAN single point (12 atoms, 4×4×4 k-mesh): 9 s on 4 vCPUs (AMD EPYC).", "HSE06 single point with band energies (12 atoms, 5×5×5 k-mesh, bands at 10 k-points): 2.7 min on 16 vCPUs (AMD EPYC).", "r²SCAN+SOC single point with band energies (12 atoms, 4×4×4 k-mesh, with a search for the band edges over many further k-points): 1.7 min on 16 vCPUs (AMD EPYC).", "r²SCAN+SOC single point with independent-particle optics (12 atoms, 5×5×5 k-mesh, 15×15×15 k-mesh for the optics, 94 empty bands): 17 min on 32 vCPUs (AMD EPYC).", "r²SCAN single point with independent-particle optics (12 atoms, 5×5×5 k-mesh, 15×15×15 k-mesh for the optics, 47 empty bands): 1.9 min on 16 vCPUs (AMD EPYC).", "r²SCAN single point with independent-particle optics (12 atoms, 5×5×5 k-mesh, 47 empty bands): 3.2 min on 4 vCPUs (AMD EPYC).", "Together these used 11 vCPU-hours."]}}